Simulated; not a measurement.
{"formula": "InSn", "space_group": "Cmmm", "property": "plasma frequency and Fermi velocity", "method": {"name": "r²SCAN", "program": "The DFT code and BoltzTraP2 26.3.1", "known_error": "In our tests on 28 metals, its plasma frequencies missed the measured ones by 13% in the median and were mostly too high, most of all in the magnets Fe and FeSn, at 1.7 and 2.6 times the measured."}, "notes": ["BoltzTraP2 interpolated the bands from 640 irreducible k-points. The sums over the Fermi surface are at 300 K, without spin–orbit coupling. The plasma frequency is Drude's, unscreened. All electrons are taken to have one mean free path λ, which isn't calculated. Correlations that make electrons heavier are left out.", "The remaining notes are on the crystal's structure and ground state.", "r²SCAN puts grey tin, the reference for Sn, about 0.1 eV per atom too far below white tin, the metal (against the real difference in Mehl et al., arXiv:2010.07168). So a metal's formation energy can be about 0.1 eV too high for each Sn atom, as our fit to measured intermetallics also finds, with a wide scatter. That changes its energy above the hull only where elemental Sn is a competing phase."], "structure": {"cell": {"a": 4.499, "b": 5.344, "c": 4.481}, "sites": [["In", "2a", 0, 0, 0], ["Sn", "2c", 0.5, 0, 0.5]], "relaxed_in": "r²SCAN", "starting_structure": "a calculated one from the Alexandria database"}, "values": {"plasma_frequency_eV": 10.09, "rms_fermi_velocity_1e5_m_per_s": 14.7, "resistivity_times_mean_free_path_1e-16_ohm_m2": 7.39, "lowest_plasma_frequency_eV": 9.54, "highest_plasma_frequency_eV": 10.69, "resistivity_times_mean_free_path_along_best_axis_1e-16_ohm_m2": 6.82, "resistivity_times_mean_free_path_along_worst_axis_1e-16_ohm_m2": 8.1}, "ground_state": {"method": "r²SCAN", "program": "dft", "energy_above_hull_meV_per_atom": 118, "magnetic_order": "none"}, "notes_on_the_results": {"notes": ["The plasma frequency is 10.69 eV along a, 10.01 along c and 9.54 along b, with a root mean square of 10.09. On their own k-mesh, these sums have 0.48 states per eV and atom at the Fermi level.", "The resistivity times λ is 6.82 × 10⁻¹⁶ Ω m² along a, 7.34 along c and 8.10 along b, with a harmonic mean of 7.39.", "The remaining notes are on the crystal's structure and ground state.", "The crystal's relaxation began in space group P2/m with 2 atoms in the primitive cell, and ended within 0.03 Å of the higher symmetry of space group Cmmm."]}, "run_times": {"this_property": ["r²SCAN single point with band energies, 3 runs (2 atoms, 810 k-points): from 4 s (bands at 252 k-points) to 5 s (bands at 320 k-points) on 4 vCPUs (AMD EPYC), summing to 14 s.", "BoltzTraP2, band interpolation and Boltzmann transport, 2 runs (2 atoms, 4 bands): 10 s (252 irreducible k-points) and 10 s (640 irreducible k-points) on 4 vCPUs (AMD EPYC).", "Together these used 2.3 vCPU-minutes."]}}